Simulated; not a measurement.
{"formula": "Ca2FeOsO6", "space_group": "P2_1/c", "property": "relaxed structure and formation energy", "method": {"name": "r²SCAN+U (U = 2.5 eV on Fe)", "program": "dft", "known_error": "On oxides and halides with a U in our tests, it missed measured formation enthalpies by 0.03 eV per atom and volumes by 1% on average. Its competing phases and elements may have used any of our builds. Put on one zero, their energies agreed within 0.13 meV per atom in nine of ten, but about one magnetic run in fifty ended in another state."}, "notes": ["A learned potential took the relaxation's first steps, and DFT finished it. No distortion of lower symmetry was looked for, except any that an order of spins or orbitals brings, so the crystal may be unstable against one.", "The values with spin–orbit coupling rest on a further run, with no atom moved and the spins started along c. All the others leave it out.", "The hull is built from a list of measured and predicted phases of these elements, in the same method. Most of those were relaxed by a learned potential and then loosely by DFT, which in a few left the potential's cell as it was.", "The energies of the metals with a U, and of O₂, F₂ and Cl₂, each have a shift that is fitted to measured formation enthalpies.", "A label such as O1 counts that element's sites, in the structure's order.", "The formation energy is relative to fcc Ca, Fe's fitted energy, hcp Os and O₂'s fitted energy.", "Our list of phases has no other structure of this formula, so none was compared.", "With spin–orbit coupling a gap in r²SCAN+U is usually too narrow, so it needn't be nearer the real one than the gap without.", "The magnetic orders were compared without spin–orbit coupling, which is strong on Os, and can change which is lowest.", "r²SCAN+U can choose the wrong magnetic order, or give one to a crystal that really has none."], "caution": "Some of these results are doubtful; see the notes after them.", "values": {"formation_energy_eV_per_atom": -2.314, "energy_above_hull_meV_per_atom": 0, "band_gap_eV": 1.04, "gap_is_direct": false, "least_direct_gap_eV": 1.42, "density_g_per_cm3": 6.16, "volume_Å3_per_atom": 11.38, "magnetic_order": "ferrimagnetic", "kind_of_order_is_decided_in_this_method": true, "net_moment_μB_per_formula_unit": 2.0, "formation_energy_with_spin_orbit_eV_per_atom": -2.315, "band_gap_with_spin_orbit_eV": 0.88, "dimensions_of_bonding": 3, "is_polar": false, "nearest_neighbours_Å": {"Os–O": 1.96, "Fe–O": 2.01, "Ca–O": 2.31}, "neighbours": {"Ca": "8 O at 2.31 to 2.69 Å [1 more O at 3.13 Å]", "Fe": "6 O (2 at 2.01, 2 at 2.02 and 2 at 2.03 Å) [FeO₆ octahedron]", "Os": "6 O at 1.96 Å [OsO₆ octahedron]", "O1": "1 Os at 1.96 Å, 1 Fe at 2.02 Å (Os–O–Fe 151°) and 3 Ca (1 at 2.34, 1 at 2.57 and 1 at 2.68 Å)", "O2": "1 Os at 1.96 Å, 1 Fe at 2.03 Å (Os–O–Fe 150°) and 3 Ca (1 at 2.34, 1 at 2.56 and 1 at 2.69 Å)", "O3": "1 Os at 1.96 Å, 1 Fe at 2.01 Å (Os–O–Fe 150°) and 2 Ca at 2.31 and 2.39 Å"}, "shortest_distances_of_other_pairs_Å": {"Ca–Fe": 3.12, "Ca–Os": 3.13, "Ca–Ca": 3.76, "Fe–Os": 3.83}, "lowest_mixture_of_other_formulas": [{"formula": "Ca4Os2O9", "space_group": "P2_1/c", "share_of_atoms": 0.75, "formation_energy_eV_per_atom": -2.469, "structure_is_by_analogy": true}, {"formula": "Fe2O3", "space_group": "R-3c", "share_of_atoms": 0.25, "formation_energy_eV_per_atom": -1.703, "structure_is_from": "the Materials Project"}], "energy_above_that_mixture_meV_per_atom": -37}, "measured": ["The measured magnetic order is ferrimagnetic (quoted by Hou et al., Scientific Reports, 2015).", "The measured Curie temperature is 320 K (quoted by Hou et al., Scientific Reports, 2015).", "A real order can be non-collinear, or repeat over a longer distance than any of the few arrangements that are calculated.", "Measured: band gap 1.2 eV."], "structure": {"cell": {"a": 5.372, "b": 5.528, "c": 9.359, "beta": 125.01}, "sites": [["Ca", "4e", 0.2366, 0.0534, 0.7493], ["Fe", "2a", 0, 0, 0], ["Os", "2d", 0.5, 0, 0.5], ["O", "4e", 0.16, 0.2005, 0.4539], ["O", "4e", 0.2557, 0.7085, 0.4522], ["O", "4e", 0.3439, 0.0265, 0.2536]], "relaxed_in": "r²SCAN+U (U = 2.5 eV on Fe)", "before_relaxation": {"source": "a calculated one from the Materials Project", "space_group": "P2_1/c", "cell": {"a": 5.45, "b": 5.582, "c": 9.486, "beta": 125.04}, "sites": [["Ca", "4e", 0.238, 0.0499, 0.749], ["Fe", "2a", 0, 0, 0], ["Os", "2d", 0.5, 0, 0.5], ["O", "4e", 0.1611, 0.202, 0.4552], ["O", "4e", 0.2545, 0.7077, 0.4525], ["O", "4e", 0.3405, 0.0261, 0.2526]]}}, "notes_on_the_results": {"notes": ["Through its 8 O, Ca shares faces with 1 Fe and 1 Os, edges with 4 Ca, 2 Fe and 2 Os, and corners with 6 Ca, 1 Fe and 1 Os. Through its 6 O, Fe shares faces with 2 Ca, edges with 4 Ca, and corners with 2 Ca and 6 Os. Through its 6 O, Os shares faces with 2 Ca, edges with 4 Ca, and corners with 2 Ca and 6 Fe.", "The relaxed crystal is itself among the listed phases, one from the Materials Project, and the Materials Project or the COD lists a sample in its space group.", "Occupations of the d shells' natural orbitals, out of 1 for each spin, with U = 2.5 eV on Fe: Fe, majority 1.00 × 3, 0.99, 0.98 and minority 0.25 × 2, 0.14, 0.11, 0.10.", "The band gap runs from the top of the valence bands at a point near k = (0.44, 0.42, −0.45) in the minority spin to the bottom of the conduction bands at the zone-boundary point k = (0.5, 0, 0) in the other. The least direct gap within one spin lies at a point near k = (0.09, 0.09, −0.07). Here k is in the reciprocal axes of the conventional cell.", "The crystal has moments on Os, which has no U, and in our tests on such compounds the gap in r²SCAN+U was typically a third of HSE06's."]}, "run_times": {"relaxation_and_ground_state": ["r²SCAN+U single point, 4 runs (20 atoms): from 16 s to 19 s (both of those: 36 k-points, spin-polarised) on 4 vCPUs (AMD EPYC), summing to 70 s.", "r²SCAN+U single point, 26 runs (spin-polarised): from 12 s (20 atoms, 120 k-points, light settings) to 63 s (40 atoms, 100 k-points) on 16 vCPUs (AMD EPYC), summing to 12 min.", "r²SCAN+U search for the lowest filling of the orbitals (20 atoms, 12 k-points, spin-polarised, light settings): 24 s on 4 vCPUs (AMD EPYC).", "r²SCAN+U relaxation, 3 runs (spin-polarised): from 11 s (20 atoms, 36 k-points, 5 steps) to 51 s (40 atoms, 18 k-points, 6 steps) on 16 vCPUs (AMD EPYC), summing to 1.8 min.", "r²SCAN+U single point with band energies, 5 runs (20 atoms, spin-polarised): from 11 s (36 k-points, bands at 18 k-points) to 31 s (200 k-points, bands at 55 k-points) on 16 vCPUs (AMD EPYC), summing to 2.1 min.", "r²SCAN+U+SOC single point with band energies, 2 runs (20 atoms, 36 k-points): 83 s (bands at 18 k-points) and 7.5 min (with a search for the band edges over many further k-points) on 16 vCPUs (AMD EPYC).", "Together these used 6.5 vCPU-hours."]}}